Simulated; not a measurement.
{"property": "capture of carriers at a defect's level", "host": "α-quartz SiO₂", "formula": "SiO2", "space_group": "P3_221", "defect": "Pt on a site of Si", "symbol": "Pt_Si", "level": "(-1/-2)", "series": ["Capture at the levels of Pt_Si in α-quartz SiO₂", "Capture at the (-1/-2) level of Pt_Si in α-quartz SiO₂, alone and with a neighbouring defect", "Capture at the (-1/-2) level of defects on a site of Si in α-quartz SiO₂", "Capture at the (-1/-2) level of Pt on a cation's site, in several hosts"], "method": "Every value is calculated by DFT, and not measured, in our plane-wave PAW DFT code. Each is under its method's name: the screened hybrid HSE06; DD-r²SCAN, which is r²SCAN with a share of 1/ε∞ = 0.417 of unscreened exact exchange; the middle-range hybrid HISS; or plain r²SCAN, whose gap is too narrow. The cell has 144 sites, on r²SCAN's lattice, with one mean-value k-point and smooth cutoffs centred on 510 eV (HSE06 and HISS) and 570 eV (DD-r²SCAN and r²SCAN). Each charge's start came from a search of many sites, shapes and spins in r²SCAN and HSE06. HSE06 relaxed those starts. To find two states that a downhill path joins, one charge's structure is then given the other charge and relaxed. Each method relaxed both states at those spins, and followed each along the line through the minima, with closed shells kept unpolarised. Lower electronic states were searched for at both minima's structures, and not at the other points. The points take a looser SCF tolerance than the default, which moved a test's energy by under 0.2 meV. Where the carrier leaves its orbital on the defect, the difference of the two curves is extended as a straight line. Levels have Kumagai and Oba's correction (Phys. Rev. B 89, 195205), and count from that method's own band edges. The ions beyond the cell are added, as a second vibration that a point charge displaces, to the relaxation energies, Huang–Rhys factors, light, barriers and cross-sections. Cross-sections follow Alkauskas, Yan and Van de Walle (Phys. Rev. B 90, 075202), on each method's anharmonic curves. All take HSE06's electron–phonon coupling with the bands within 26 meV of the edge, uncorrected for the cell's charge, and a point charge's Sommerfeld factor at HSE06's harmonic mean mass. That analysis is by our own code. There is no spin–orbit coupling, dispersion term, vibrational entropy or narrowing of the gap by vibrations.", "lab_check": {"result": "This kind missed most of the marks that were set before it was compared with measurements. Only its levels passed. The figures are HSE06's, mostly for Si, Ge and GaN, and no gate oxide or silicon nitride was checked.", "levels": "Passed in HSE06 and DD-r²SCAN, and missed in the other two. 55 of 57 were found, and missed by 0.13 eV on average (10% of the gap), and by up to 0.67. DD-r²SCAN's missed by 0.13, HISS's by 0.18 and r²SCAN's by 0.28. Differences within a host missed by 0.14 eV, which is 90% of their mean size, though those over 0.2 eV had the right sign in 93% of pairs. The only three in oxides (Ga₂O₃ and ZnO) were all about 0.4 eV too shallow (34 to 71% of their depth). HSE06's gaps of GaN and AlN are 8% too narrow, and the other hybrids' 5 to 16% too wide. Oxides' gaps may be further off.", "relaxation_energies": "Missed. 20 were too large by 0.17 eV on average (53% of the measured mean), as an offset and not a factor, and the other hybrids' were larger still. In GaN about 0.07 eV of that comes from how the measured ones are defined. Changes within a host were good to 28%, and those over 0.1 eV had the right sign in 96% of pairs. Ten phonon energies were 37% too low, largely as they leave out the ions beyond the cell.", "light": "Missed. All 16 energies were too low, by 0.45 eV on average (17%; DD-r²SCAN's missed by 12% and HISS's by 11%) and by up to 1.3 in ZnO, though changes over 0.2 eV within a host all had the right sign. Ten widths in GaN were within 11% on average, but their order was unreliable.", "cross_sections": "Missed badly. 30 of 44 got a value. The 16 that release under three times their relaxation energy were off by a median factor of 10, and by up to 10⁵. The other 14 were off by a median factor of about 6,000, and by up to 10¹⁰ or more, nearly all too low, as were all 7 at attractive centres.", "barriers": "Missed. The cross-sections' own had a value for only 11, which missed by 0.02 eV on average, or as much as their size. Of the 16 classical barriers on the curves, 8 were under 0.1 eV, and the rest were 0.12 to 2.3 eV. So a high barrier or a small cross-section here doesn't show that the real capture is slow."}, "known_error": "A random sample, of 69 levels of 25 defects, was repeated in HSE06 in a cell about twice as large, at one k-point. In gaps over 2 eV the levels moved by 0.3% of the gap on average, the relaxation energies by 1.5% of their mean and the barriers by 5% of theirs. In narrower gaps those were 1.3%, 7% and 27%, the last mostly in a few cases. Cross-sections typically moved under twofold, but at worst by over 10⁵ (in Ge). By the later, fuller set of those repeats, about one in nine distances between the minima, and one in seven Huang–Rhys factors, moved by 10% or more. Searching 26 crossings in all coordinates changed their barriers by about 20% of their mean, and lowered 5 by over 0.1 eV. In a small cell, VASP's HSE06 repeated 172 sums of the two relaxation energies to 0.3% of their mean in the wider gaps, and to 0.5% in the narrower. In one more it ended in another electronic state, and was 55% higher. A barrier that rests on an extended curve is rough. Searching 47 defects again, with three times the random moves, found a state that was over 0.1 eV lower at 5 of their 154 stable charges (3%), all in oxides.", "definitions": "Q is the mass-weighted distance along the straight line from the higher charge's minimum (x = 0) to the lower's (x = 1). A charge's relaxation energy is its energy at the other's structure above its own minimum. Its phonon energy is from the cell's curvature along Q about that minimum, and its Huang–Rhys factor counts the phonons in its relaxation. A barrier on the curves is the least classical energy at which the two states meet, with the carrier at its band's edge. Tunnelling or a crossing off the line can make a real activation energy far lower, and a repulsive centre's field adds to it. Marcus's is (released − λ)²/4λ, for the mean relaxation energy λ, where the two are within twofold. A capture is inverted if it releases more than the final charge's relaxation energy. Light's energies are vertical ones, between the level and that band's edge. They're given where they lie in the gap and both charges keep the carrier on the defect, and don't show that it glows. A width is at half height, for a Gaussian. It takes one vibration along the line for all those in the cell, and so is narrower than they would give wherever soft and stiff ones both take part. A cross-section is for direct capture by many phonons alone, into one final structure, and is the coefficient over √(3kT/m), with the density-of-states mass. It leaves out capture through excited or hydrogen-like states, other vibrations, Auger capture and light, so a real one can be far larger. The carrier is taken to be in its band, though many oxides trap holes by themselves. A host's atom between the sites, with an empty site beside it, has sometimes just swung aside by about 1 Å, with its bonds whole. A small v is a vacancy.", "notes_with_values_in_HSE06_unless_they_name_another_method": ["Some of these results are doubtful; see the notes after them."], "band_gap_eV": {"HSE06": 7.82, "DD-r²SCAN": 10.58, "HISS": 8.97, "r²SCAN": 6.61}, "level_above_valence_band_eV": {"HSE06": 5.44, "DD-r²SCAN": 7.15, "HISS": 6.16, "r²SCAN": 4.69}, "distance_between_the_minima_u½Å": {"HSE06": 3.1, "DD-r²SCAN": 2.87, "HISS": 2.87, "r²SCAN": 2.94}, "longest_move_of_an_atom_Å": {"HSE06": 0.32, "DD-r²SCAN": 0.26, "HISS": 0.28, "r²SCAN": 0.29}, "part_of_each_relaxation_energy_from_ions_beyond_the_cell_eV": 0.33, "states": [{"charge": -1, "net_spin_μB": 1, "structure_in_HSE06": "One O lies between the sites, with 1 Si at 1.57 Å and 1 Pt at 1.95 Å. One Pt lies on a 4-fold site of Si, with 4 O at 1.89 to 1.95 Å. A 2-fold site of O is empty, 1.38 Å from the O and 1.57 Å from the Pt. Those two atoms are 1.95 Å apart.", "relaxation_energy_eV": {"HSE06": 1.06, "DD-r²SCAN": 1.1, "HISS": 1.09, "r²SCAN": 1.0}, "phonon_energy_meV": {"HSE06": 26, "DD-r²SCAN": 27, "HISS": 28, "r²SCAN": 26}, "Huang_Rhys_factor": {"HSE06": 31.0, "DD-r²SCAN": 31.0, "HISS": 30.0, "r²SCAN": 28.0}}, {"charge": -2, "net_spin_μB": 0, "structure_in_HSE06": "One O lies between the sites, with 1 Si at 1.57 Å and 1 Pt at 1.98 Å. One O lies between the sites, with 1 Si at 1.57 Å and 1 Pt at 1.97 Å. One Pt lies on a 4-fold site of Si, with 4 O at 1.97 to 1.99 Å. A 2-fold site of O is empty, 1.08 Å from the O, 2.37 Å from the O and 1.39 Å from the Pt. A 2-fold site of O is empty, 2.74 Å from the O, 1.56 Å from the O and 1.61 Å from the Pt. The two empty sites are 2.62 Å apart.", "relaxation_energy_eV": {"HSE06": 1.13, "DD-r²SCAN": 1.16, "HISS": 1.15, "r²SCAN": 1.08}, "phonon_energy_meV": {"HSE06": 27, "DD-r²SCAN": 30, "HISS": 29, "r²SCAN": 28}, "Huang_Rhys_factor": {"HSE06": 32.0, "DD-r²SCAN": 31.0, "HISS": 31.0, "r²SCAN": 30.0}}], "electron_capture": {"reaction": "Pt_Si(-1) + e⁻ → Pt_Si(-2)", "centre": "repulsive", "energy_released_eV": {"HSE06": 2.38, "DD-r²SCAN": 3.43, "HISS": 2.81, "r²SCAN": 1.91}, "Marcus's_barrier_eV": {"HSE06": 0.38, "DD-r²SCAN": 1.17, "HISS": 0.64, "r²SCAN": 0.18}, "emitted_light_eV": {"HSE06": 1.25, "DD-r²SCAN": 2.27, "HISS": 1.67, "r²SCAN": 0.83}, "its_width_at_0_K_eV": {"HSE06": 0.58, "DD-r²SCAN": 0.6, "HISS": 0.6, "r²SCAN": 0.58}, "absorbed_light_that_frees_the_carrier_eV": {"HSE06": 3.44, "DD-r²SCAN": 4.53, "HISS": 3.9, "r²SCAN": 2.91}, "doubts_on_the_cross_section": "The coupling along the line is very weak, as it is where symmetry forbids it, so other vibrations, or a band just past the edge, may carry the capture. A point charge overstates the repulsion of so heavy or weakly screened a carrier.", "direct_multiphonon_cross_section_at_300_K_cm²": {"HSE06": "under 1e-24", "HISS": "under 1e-24", "r²SCAN": "under 1e-24"}, "in_HSE06": {"coupling_eV_per_u½Å": 0.0006, "coupling_taken_at": "Pt_Si(-1)", "Sommerfeld_factor_at_300_K": 3.5e-05}}, "hole_capture": {"reaction": "Pt_Si(-2) + h⁺ → Pt_Si(-1)", "centre": "attractive", "energy_released_eV": {"HSE06": 5.44, "DD-r²SCAN": 7.15, "HISS": 6.16, "r²SCAN": 4.69}, "barrier_rests_on_an_extended_curve_in": "HSE06, DD-r²SCAN, HISS and r²SCAN", "barrier_on_the_curves_eV": {"HSE06": "over 2.5", "DD-r²SCAN": "over 2.5", "HISS": "over 2.5", "r²SCAN": "over 2.5"}, "Marcus's_barrier_eV": {"HSE06": "over 2.5", "DD-r²SCAN": "over 2.5", "HISS": "over 2.5", "r²SCAN": "over 2.5"}, "emitted_light_eV": {"HSE06": 4.38, "DD-r²SCAN": 6.05, "HISS": 5.07, "r²SCAN": 3.69}, "its_width_at_0_K_eV": {"DD-r²SCAN": 0.58, "HISS": 0.56, "r²SCAN": 0.54}, "absorbed_light_that_frees_the_carrier_eV": {"HSE06": 6.57, "DD-r²SCAN": 8.31, "HISS": 7.31, "r²SCAN": 5.77}, "no_cross_section": "No usable electron–phonon coupling was obtained."}, "agreement_between_methods": {"the_level_lies": {"in the gap's upper half": "HSE06, DD-r²SCAN, HISS and r²SCAN"}, "the_lower_barrier_on_the_curves_is": {"the electron's": "HSE06, DD-r²SCAN, HISS and r²SCAN"}, "the_electron's_capture_is": {"inverted": "HSE06, DD-r²SCAN, HISS and r²SCAN"}, "the_hole's_capture_is": {"inverted": "HSE06, DD-r²SCAN, HISS and r²SCAN"}, "range_of_λ_among_the_hybrids_as_percent_of_its_mean": 3}, "atoms_in_HSE06": {"orbital_that_takes_the_carrier": "By Löwdin's projections at x = 0.5 and one k-point, which can make like atoms differ, it has 66% on Pt1 (mostly d), 14% on O3 (mostly p) and 14% on O2 (mostly p), and 0% on the half of the atoms that is furthest from the defect.", "bonds_and_near_distances_that_change_most_Å_from_-1_to_-2": ["O2–Pt1 1.890 → 1.977", "O3–Pt1 1.900 → 1.985", "Si3–O3 1.599 → 1.563", "Si2–O2 1.600 → 1.574", "O4–Pt1 1.942 → 1.966", "O1–Pt1 1.950 → 1.971"], "columns": "atom | place at x = 0, in Å from the defect's middle | move to x = 1, in Å | moments at x = 0 and 1, in μB | Bader charges likewise", "nearest_atoms": ["O1 | 0.45 -0.79 0.41 | -0.14 -0.12 0.16 | 0.00 0.00 | -1.43 -1.46", "Pt1 | -0.95 0.25 -0.46 | -0.06 -0.05 0.08 | 0.64 0.00 | 1.40 0.97", "Si1 | 1.58 -0.33 1.40 | -0.07 -0.03 0.01 | 0.00 0.00 | 3.33 3.32", "O2 | -1.89 0.27 1.19 | 0.00 0.26 0.18 | 0.15 0.00 | -1.32 -1.45", "O3 | -0.49 -0.47 -2.15 | 0.12 0.10 -0.01 | 0.15 0.00 | -1.34 -1.47", "O4 | -2.17 1.60 -1.13 | 0.01 0.02 0.03 | 0.01 0.00 | -1.44 -1.48", "Si2 | -3.47 0.24 1.41 | 0.03 0.04 0.04 | 0.01 0.00 | 3.33 3.32", "Si3 | 0.17 -1.87 -2.56 | 0.00 0.08 0.01 | 0.01 0.00 | 3.33 3.32", "O5 | -3.65 1.37 2.57 | -0.14 0.01 0.06 | 0.01 0.00 | -1.67 -1.67"]}, "curves_in_HSE06": {"columns": "x | Q in u½Å | the cell's energy in eV above its own minimum, of Pt_Si(-1) | of Pt_Si(-2). Brackets mark a point that the curve leaves out, as one charge's electrons are changing their state there or before it, and a dash one that wasn't obtained.", "points": ["-1.97 | -6.10 | 2.582 | 5.762", "-1.41 | -4.37 | 1.382 | 4.043", "-0.90 | -2.79 | 0.587 | 2.658", "-0.43 | -1.32 | 0.135 | 1.565", "0.00 | 0.00 | 0.000 | 0.796", "0.25 | 0.78 | 0.048 | 0.455", "0.50 | 1.55 | 0.194 | 0.205", "0.75 | 2.33 | 0.432 | 0.052", "1.00 | 3.10 | (0.728) | 0.000", "1.41 | 4.38 | (1.335) | 0.143", "1.84 | 5.71 | (2.258) | 0.604", "2.27 | 7.06 | – | 1.408", "2.72 | 8.44 | – | 2.620"]}, "repeats": {"HSE06_in_72_sites_at_one_k_point": {"note": "An atom ended 0.3 Å from its start.", "level_above_valence_band_eV": 5.53, "distance_u½Å": 3.48, "relaxation_energies_eV": [1.13, 1.16], "barriers_eV": {"electron": 0.31, "hole": "over 2.5"}}}, "host_crystal": {"primitive_cell_Å": ["4.9192 0.0000 0.0000", "-2.4596 4.2602 0.0000", "0.0000 0.0000 5.4160"], "supercell_matrix": [[-2, 1, 0], [-2, -3, 0], [2, 1, 2]], "nearest_image_Å": 13, "means_over_directions_in_r²SCAN": {"optical_permittivity": 2.4, "static_permittivity": 4.5, "mean_longitudinal_optical_phonon_meV": 124}, "masses_of_one_band_and_valley_in_HSE06": {"electron": {"density_of_states": 0.49, "harmonic_mean": 0.49}, "hole": {"density_of_states": 4.2, "harmonic_mean": 3.0}}}, "notes_on_the_results": {"notes_with_values_in_HSE06_unless_they_name_another_method": ["This Pt_Si(-2) lies 0.03 eV above the lowest that was found at that charge. The level between the two charges' lowest states is at 5.41 eV from the valence band's edge.", "In HSE06 the carrier changes its orbital on the defect between the minima. The curves keep to one orbital, so barriers beyond that change are less sure.", "In DD-r²SCAN an atom ended over 0.25 Å from its start, so the values are for another structure than HSE06's.", "A level that involves a strongly relaxed state can depend on the cell. "]}, "run_times": ["HSE06 relaxation and search for lower electronic states in our DFT code, 3 runs (144 atoms): 16 to 33 s each on one H200.", "HSE06 in our DFT code: both charges' relaxations, the points of both curves, and the searches for lower electronic states, 2 runs (72 to 144 atoms): 102 to 141 s each on one H200.", "HSE06 relaxation of the perfect supercell, and band edges in the primitive cell, in our DFT code, 2 runs (72 to 144 atoms): 14 to 15 s each on one H200.", "HSE06 electron–phonon couplings with the band edges in our DFT code (144 atoms): 119 s on one H100.", "DD-r²SCAN in our DFT code: both charges' relaxations, the points of both curves, and the searches for lower electronic states (144 atoms): 268 s on one H200.", "DD-r²SCAN relaxation of the perfect supercell, and band edges in the primitive cell, in our DFT code (144 atoms): 16 s on one H200.", "HISS in our DFT code: both charges' relaxations, the points of both curves, and the searches for lower electronic states (144 atoms): 189 s on one H200.", "HISS relaxation of the perfect supercell, and band edges in the primitive cell, in our DFT code (144 atoms): 24 s on one H200.", "r²SCAN in our DFT code: both charges' relaxations, the points of both curves, and the searches for lower electronic states (144 atoms): 486 s on 32 vCPUs (AMD EPYC).", "r²SCAN relaxation of the perfect supercell, and band edges in the primitive cell, in our DFT code (144 atoms): 10 s on 32 vCPUs (AMD EPYC)."]}